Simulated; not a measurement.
{"material": "amorphous SiO₂/largely crystalline HfO₂ with an oxide layer of 50% Ga and 50% Sn", "family": "dipole layers between amorphous silica and largely crystalline hafnia", "design": {"dopant": "Sn", "codopant": "Ga", "share": 50}, "added_cations_1e14_per_cm2": {"Ga": 3.63, "Sn": 3.63}, "method": "Learned potentials made this structure. NEP89 quenched the two films, and PET-MAD relaxed them, and then, with every mass set to 25 u, melted the middle of the stack at 5000 K, held it at 3200 K for 4.5 ps, cooled it to 1400 K in 9 ps and then to 100 K, and relaxed it. r²SCAN at 500 eV (PAW, Γ point, dipole correction) then relaxed it for up to 12 steps, towards 0.12 eV/Å. Atoms tagged 0 stayed where the potentials put them, and those tagged 2 moved as one body. The undoped stacks' and crystalline oxides' values were calculated beforehand in the DFT code, with the same PAW files. A threshold shift is the vacuum step of a blank, which is the same stack with a layer of HfO₂, less this stack's.", "check_against_measurements": "This method missed its check: for six elements, differences between mean shifts were 0.32 V off, where 0.25 was allowed and predicting no change gives 0.44. That supports a large change's direction, and not its size. The other quantities are unchecked. No measured shift was compared for Ga. No measured shift was compared for Sn.", "limits": "There is no silicon channel, gate metal or fixed charge, and the layer was put at the interface by hand. The potentials have no explicit long-range electrostatics. PET-MAD's energies favour large dipoles more than r²SCAN's do, so it probably exaggerates differences between layers. The slab's free faces can set its gap. The melt's height is fixed by an assumed volume for each oxide, which the added thickness mostly repeats.", "note": "This is one small glass. Its step scatters from glass to glass by 0.6 to 1.2 V, depending on the layer, so only the mean of many is a prediction. A state's shares are as the DFT code divides it among the atoms, and another division would give other shares.", "zero_of_the_shifts": "The blank only adds HfO₂ to HfO₂, which should shift nothing, yet its vacuum step lies 0.26 ± 0.05 V from that of the stack with no layer, for an unknown cause. So the zero of these shifts is unsure by about that much, and those from the blank were mostly more negative than the measured ones.", "threshold_shift_of_all_cells_V": {"mean": 0.035, "standard_error": 0.071, "cells": 122, "mean_from_the_stack_with_no_layer": 0.296}, "r2SCAN": {"vacuum_step_hafnia_less_silica_eV": -1.406, "slab_gap_eV": 2.281, "highest_filled_state_shares": {"O": 0.95, "Si": 0.0, "Hf": 0.05, "Ga": 0.0, "Sn": 0.0}, "lowest_empty_state_shares": {"O": 0.56, "Si": 0.0, "Hf": 0.02, "Ga": 0.03, "Sn": 0.39}, "threshold_shift_V": -0.29, "largest_force_left_eV_per_angstrom": 1.058, "dopants": {"Ga": {"effective_coordination_number": 4.13, "oxygen_bond_angstrom": 1.862, "share_of_its_oxygens_on_Si": 0.25, "share_of_its_oxygens_on_Hf": 0.62}, "Sn": {"effective_coordination_number": 4.39, "oxygen_bond_angstrom": 2.003, "share_of_its_oxygens_on_Si": 0.18, "share_of_its_oxygens_on_Hf": 0.71}}, "Si_O_Si_bridges": 44, "oxygens_on_one_Si": 8, "O_O_bonds": 0}, "structure_from_the_learned_potentials": {"cell_angstrom": [10.5, 10.5, 29.0], "elements": "O O O O O Si Si O O O O O O O Si O O Si O O O Si Si Si Si O O Si O O O Si O Si O O O O O O O Si O O O Si O Si O O Si Si O O Si O Si O O Si Si O O O Si O Si O O Si O Si O O O O Hf Hf O Hf Hf O O O O O O O O Hf O O Hf Hf O Hf O Hf Hf O O O Hf O Hf Hf O Hf O Hf O O O O Hf O Hf Hf O Hf O Hf O Hf O O O O O O O O O O O O O O O Hf Hf Hf O O O Ga O O Sn O Ga Ga O O O Sn O Sn O O O O O O Sn Ga", "tags": "0001000011000001111000010111010011111001001001101011111011010011100111102112122122111112222121222111112112221121221212221112111222121122212121121111111111111111111111", "positions_angstrom": [[8.595, 2.858, 5.234], [7.49, 2.323, 7.545], [4.572, 2.184, 7.829], [5.162, 6.064, 10.711], [8.938, 7.068, 8.486], [7.246, 3.088, 6.136], [4.482, 1.883, 6.24], [7.182, 4.684, 6.418], [5.076, 3.252, 10.28], [3.666, 0.793, 9.752], [0.291, 10.341, 7.899], [3.583, 8.041, 5.782], [9.866, 8.601, 6.193], [5.073, 6.066, 6.347], [10.054, 2.414, 5.837], [7.871, 5.511, 10.742], [1.576, 5.344, 12.569], [4.844, 1.878, 9.41], [5.46, 1.454, 12.578], [5.875, 2.416, 5.556], [7.478, 7.368, 6.384], [3.532, 6.531, 6.386], [8.811, 2.454, 8.467], [4.545, 7.514, 11.125], [6.568, 6.095, 6.921], [8.685, 3.756, 9.324], [1.967, 9.454, 10.357], [4.626, 0.803, 13.841], [2.935, 6.519, 7.907], [3.152, 4.637, 10.01], [10.207, 0.818, 5.499], [3.209, 9.513, 6.37], [4.255, 4.481, 12.547], [0.656, 9.204, 11.261], [0.682, 10.124, 12.579], [3.118, 0.326, 13.342], [9.025, 1.156, 9.379], [2.65, 5.409, 5.573], [6.499, 6.269, 8.542], [6.186, 1.123, 9.917], [4.184, 0.282, 5.995], [2.167, 3.931, 6.114], [1.229, 6.044, 9.809], [8.343, 9.506, 8.011], [10.048, 2.59, 7.447], [7.723, 6.659, 9.596], [5.492, 10.071, 14.445], [9.527, 10.202, 8.909], [9.877, 4.076, 11.592], [0.786, 3.398, 5.41], [4.454, 4.598, 10.965], [1.535, 0.786, 13.346], [9.905, 9.463, 10.275], [4.431, 8.644, 9.97], [1.563, 6.469, 11.37], [2.064, 4.099, 7.748], [3.308, 9.722, 9.526], [1.022, 0.901, 14.939], [1.741, 9.798, 5.775], [8.473, 3.982, 10.916], [8.673, 8.107, 7.217], [3.147, 9.31, 7.972], [0.524, 7.656, 11.724], [7.324, 10.362, 11.786], [7.072, 8.741, 11.873], [3.262, 2.797, 5.709], [2.335, 5.307, 8.819], [7.459, 8.01, 10.474], [3.318, 3.372, 17.574], [6.67, 1.337, 11.476], [5.52, 8.259, 12.186], [0.245, 10.005, 6.309], [4.004, 2.683, 23.699], [7.793, 0.683, 17.928], [4.322, 1.791, 15.078], [1.563, 2.683, 23.76], [9.152, 0.8, 19.575], [2.712, 4.432, 23.334], [9.212, 7.932, 21.745], [1.388, 9.515, 18.367], [0.124, 6.181, 22.235], [9.253, 9.687, 23.695], [4.911, 6.166, 20.129], [2.142, 7.587, 19.012], [3.044, 7.15, 11.621], [5.249, 9.683, 20.146], [4.481, 6.394, 17.675], [9.252, 2.686, 23.698], [6.811, 2.684, 23.752], [2.711, 0.932, 23.333], [6.492, 0.934, 21.934], [7.759, 6.078, 19.324], [7.958, 4.434, 23.326], [4.113, 4.346, 19.339], [1.563, 9.68, 23.758], [0.126, 2.684, 22.229], [9.215, 0.94, 21.742], [1.329, 3.089, 18.658], [3.78, 1.075, 19.52], [10.114, 4.406, 18.292], [2.292, 1.03, 17.992], [0.688, 5.954, 16.596], [2.712, 7.931, 23.335], [5.305, 1.09, 18.053], [2.661, 2.402, 15.992], [5.374, 6.184, 22.225], [6.488, 4.434, 21.935], [7.959, 7.933, 23.327], [2.72, 2.685, 20.043], [9.707, 4.504, 16.204], [3.964, 0.934, 21.748], [7.931, 9.697, 19.971], [6.812, 6.185, 23.751], [4.005, 9.686, 23.705], [8.948, 7.917, 19.543], [3.963, 7.938, 21.748], [3.98, 7.934, 19.528], [7.961, 0.934, 23.325], [1.24, 0.933, 21.944], [0.127, 9.682, 22.228], [10.248, 6.228, 20.122], [8.853, 4.496, 19.762], [5.178, 2.736, 20.091], [5.374, 2.684, 22.226], [2.42, 3.883, 14.784], [2.072, 4.93, 19.11], [10.447, 2.517, 20.084], [1.238, 4.435, 21.948], [1.565, 6.182, 23.766], [4.008, 6.184, 23.702], [10.494, 9.719, 20.093], [6.813, 9.685, 23.753], [4.716, 8.877, 17.828], [2.318, 8.638, 16.59], [9.209, 4.44, 21.743], [3.961, 4.438, 21.745], [9.253, 6.183, 23.706], [0.596, 2.747, 16.674], [1.24, 7.928, 21.946], [6.408, 9.808, 18.522], [5.374, 9.685, 22.229], [6.605, 6.276, 17.504], [8.022, 5.54, 16.392], [6.49, 7.935, 21.936], [3.188, 6.762, 14.845], [4.058, 7.691, 16.365], [10.294, 0.37, 17.868], [8.39, 2.715, 16.44], [9.724, 1.157, 16.126], [2.796, 9.792, 19.776], [3.132, 5.214, 13.795], [0.514, 3.767, 12.94], [10.314, 8.0, 18.129], [7.426, 8.122, 18.036], [6.023, 7.62, 15.806], [7.094, 9.024, 14.864], [7.581, 2.714, 11.538], [1.167, 7.519, 15.234], [7.971, 2.697, 19.497], [8.64, 10.169, 15.328], [1.339, 2.192, 12.62], [5.975, 4.277, 17.996], [7.866, 8.279, 13.213], [10.011, 4.081, 14.383], [6.787, 2.475, 17.859], [0.909, 6.292, 18.48]]}, "structure_after_r2SCAN": {"cell_angstrom": [10.5, 10.5, 29.0], "elements": "O O O O O Si Si O O O O O O O Si O O Si O O O Si Si Si Si O O Si O O O Si O Si O O O O O O O Si O O O Si O Si O O Si Si O O Si O Si O O Si Si O O O Si O Si O O Si O Si O O O O Hf Hf O Hf Hf O O O O O O O O Hf O O Hf Hf O Hf O Hf Hf O O O Hf O Hf Hf O Hf O Hf O O O O Hf O Hf Hf O Hf O Hf O Hf O O O O O O O O O O O O O O O Hf Hf Hf O O O Ga O O Sn O Ga Ga O O O Sn O Sn O O O O O O Sn Ga", "tags": "0001000011000001111000010111010011111001001001101011111011010011100111102112122122111112222121222111112112221121221212221112111222121122212121121111111111111111111111", "positions_angstrom": [[8.595, 2.858, 5.234], [7.49, 2.323, 7.545], [4.572, 2.184, 7.829], [5.226, 6.063, 10.715], [8.938, 7.068, 8.486], [7.246, 3.088, 6.136], [4.482, 1.883, 6.24], [7.182, 4.684, 6.418], [5.235, 3.265, 10.075], [3.733, 0.774, 9.761], [0.291, 10.341, 7.899], [3.583, 8.041, 5.782], [9.866, 8.601, 6.193], [5.073, 6.066, 6.347], [10.054, 2.414, 5.837], [7.852, 5.515, 10.715], [1.615, 5.282, 12.543], [4.916, 1.834, 9.358], [5.502, 1.482, 12.45], [5.875, 2.416, 5.556], [7.478, 7.368, 6.384], [3.532, 6.531, 6.386], [8.811, 2.454, 8.467], [4.589, 7.501, 11.119], [6.568, 6.095, 6.921], [8.812, 3.747, 9.365], [2.014, 9.458, 10.39], [4.707, 0.876, 13.731], [2.935, 6.519, 7.907], [3.217, 4.637, 9.966], [10.207, 0.818, 5.499], [3.209, 9.513, 6.37], [4.422, 4.195, 12.345], [0.702, 9.216, 11.289], [0.785, 10.112, 12.648], [3.25, 0.306, 13.232], [9.008, 1.15, 9.382], [2.65, 5.409, 5.573], [6.499, 6.269, 8.542], [6.251, 1.056, 9.852], [4.184, 0.282, 5.995], [2.167, 3.931, 6.114], [1.224, 6.003, 9.82], [8.343, 9.506, 8.011], [10.048, 2.59, 7.447], [7.726, 6.66, 9.568], [5.617, 10.212, 14.43], [9.527, 10.202, 8.909], [9.794, 4.186, 11.787], [0.786, 3.398, 5.41], [4.587, 4.556, 10.799], [1.688, 0.794, 13.327], [9.944, 9.499, 10.307], [4.462, 8.625, 9.964], [1.584, 6.445, 11.359], [2.064, 4.099, 7.748], [3.342, 9.712, 9.521], [1.342, 1.04, 14.958], [1.741, 9.798, 5.775], [8.472, 4.009, 10.928], [8.673, 8.107, 7.217], [3.147, 9.31, 7.972], [0.584, 7.656, 11.763], [7.368, 10.367, 11.794], [7.121, 8.735, 11.814], [3.262, 2.797, 5.709], [2.335, 5.307, 8.819], [7.482, 8.03, 10.414], [3.534, 3.659, 17.509], [6.73, 1.328, 11.394], [5.584, 8.25, 12.175], [0.245, 10.005, 6.309], [4.289, 3.014, 23.624], [7.911, 1.119, 18.027], [4.39, 1.935, 14.899], [1.847, 3.013, 23.684], [9.378, 1.182, 19.472], [2.997, 4.762, 23.258], [9.497, 8.262, 21.67], [1.478, 9.89, 18.406], [0.408, 6.512, 22.16], [9.538, 10.017, 23.62], [5.083, 6.542, 19.947], [2.428, 7.992, 18.539], [3.08, 7.091, 11.576], [5.462, 10.035, 20.093], [4.823, 6.774, 17.191], [9.537, 3.016, 23.622], [7.096, 3.014, 23.677], [2.996, 1.262, 23.257], [6.777, 1.265, 21.859], [8.048, 6.295, 19.257], [8.243, 4.764, 23.251], [4.352, 4.687, 19.302], [1.847, 10.01, 23.683], [0.41, 3.014, 22.154], [9.499, 1.27, 21.666], [1.636, 3.497, 18.588], [3.983, 1.306, 19.47], [10.49, 4.953, 18.124], [2.505, 1.256, 17.957], [0.819, 6.28, 16.173], [2.996, 8.261, 23.26], [5.433, 1.358, 17.988], [2.878, 2.553, 15.987], [5.658, 6.514, 22.15], [6.772, 4.765, 21.86], [8.243, 8.263, 23.252], [3.025, 3.022, 19.957], [9.807, 4.682, 16.123], [4.249, 1.265, 21.672], [8.232, 10.01, 19.898], [7.096, 6.515, 23.675], [4.29, 10.017, 23.629], [9.097, 8.168, 19.52], [4.248, 8.268, 21.673], [4.152, 8.344, 19.478], [8.246, 1.265, 23.249], [1.525, 1.263, 21.868], [0.412, 10.012, 22.153], [10.538, 6.55, 20.091], [9.209, 4.761, 19.67], [5.499, 3.002, 19.926], [5.659, 3.014, 22.151], [2.458, 4.017, 14.756], [2.387, 5.357, 19.022], [10.708, 2.934, 19.951], [1.523, 4.765, 21.872], [1.849, 6.512, 23.69], [4.292, 6.514, 23.626], [10.78, 10.125, 19.994], [7.097, 10.015, 23.678], [4.915, 9.308, 17.85], [2.977, 8.824, 15.932], [9.494, 4.77, 21.667], [4.245, 4.768, 21.67], [9.538, 6.513, 23.631], [0.905, 3.036, 16.702], [1.525, 8.258, 21.871], [6.677, 10.135, 18.506], [5.658, 10.015, 22.154], [6.842, 6.55, 17.394], [8.236, 5.831, 16.232], [6.774, 8.265, 21.861], [3.744, 6.57, 14.29], [4.727, 8.383, 16.234], [10.406, 0.687, 17.687], [8.69, 3.12, 16.695], [9.996, 1.645, 15.91], [2.949, 10.056, 19.791], [3.324, 4.975, 13.474], [0.522, 3.672, 12.972], [10.495, 8.251, 18.103], [7.586, 8.366, 18.102], [6.508, 8.116, 15.76], [7.426, 9.464, 14.624], [7.614, 2.704, 11.493], [2.268, 7.124, 15.324], [8.226, 3.06, 19.588], [8.763, 10.754, 15.175], [1.443, 2.178, 12.563], [6.139, 4.651, 18.017], [8.02, 8.342, 13.116], [10.094, 3.586, 14.509], [6.816, 2.821, 18.144], [1.111, 6.656, 18.5]]}, "run_times": ["melt and quench of 2 cells with the learned potential PET-MAD, 64 runs (166 atoms): 2,485 to 5,979 s each on 4 vCPUs (AMD EPYC, Intel Xeon).", "r²SCAN relaxation, 128 runs (166 atoms): 150 to 1,558 s each on 16 vCPUs (AMD EPYC, Intel Xeon).", "HSE06 single point, 4 runs (166 atoms): 434 to 637 s each on 16 vCPUs (AMD EPYC)."]}